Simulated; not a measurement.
{"formula": "NaTlIn2I4", "space_group": "P2/m", "property": "effective masses", "method": {"name": "r²SCAN+rVV10 without spin–orbit coupling or phonons, as the bare bands' conductivity masses, averaged over each edge's carriers at 300 K", "program": "The DFT code and BoltzTraP2 26.3.1", "known_error": "Without spin–orbit coupling, masses in compounds of Tl, Pb, Bi, Po or At can be far off, and in our tests on two lead chalcogenides were about four times the measured ones or more."}, "notes": ["A carrier's mass is the harmonic mean over directions.", "The distance to the next band is the least at one k-point, among the states within 0.1 eV of the edge.", "Spin–orbit coupling on its heavy atoms can change the masses markedly.", "Coordinates of k are in the reciprocal axes of the conventional cell.", "The remaining notes are on the crystal's structure and ground state.", "Without spin–orbit coupling, the gap in r²SCAN+rVV10 of a halide of Tl or Pb is typically about 10% too narrow.", "With spin–orbit coupling a gap in r²SCAN+rVV10 is usually too narrow, so it needn't be nearer the real one than the gap without."], "values": {"electron_mass_mₑ": 0.31, "electron_masses_by_direction_mₑ": {"along [101]": 0.24, "along b": 0.28, "along [10−1]": 0.57}, "electron_density_of_states_mass_mₑ": 0.34, "effective_density_of_conduction_states_at_300_K_per_cm3": 5e+18, "conduction_bottom_at": "zone-boundary point k = (0.5, 0.5, −0.5)", "distance_to_the_next_conduction_band_eV": 0.04, "hole_mass_mₑ": 0.3, "hole_masses_by_direction_mₑ": {"along b": 0.25, "at 13° from c": 0.3, "at 13° from the normal to the bc plane": 0.35}, "hole_density_of_states_mass_mₑ": 0.29, "effective_density_of_valence_states_at_300_K_per_cm3": 4e+18, "valence_top_at": "Γ", "distance_to_the_next_valence_band_eV": 1.55}, "structure": {"cell": {"a": 8.353, "b": 4.768, "c": 8.373, "beta": 108.96}, "sites": [["Na", "1a", 0, 0, 0], ["Tl", "1f", 0, 0.5, 0.5], ["In", "1e", 0.5, 0.5, 0], ["In", "1g", 0.5, 0, 0.5], ["I", "2m", 0.2431, 0, 0.7613], ["I", "2n", 0.2344, 0.5, 0.2323]], "relaxed_in": "r²SCAN+rVV10", "starting_structure": "a calculated one from the Alexandria database"}, "ground_state": {"method": "r²SCAN+rVV10", "program": "dft", "energy_above_hull_meV_per_atom": 51, "magnetic_order": "none"}, "run_times": {"this_property": ["r²SCAN+rVV10 single point with band energies, 6 runs (8 atoms, 32 k-points): from 10 s (bands at 52 k-points) to 22 s (bands at 320 k-points) on 16 vCPUs (Intel Xeon), summing to 95 s.", "BoltzTraP2, band interpolation and Boltzmann transport (8 atoms, 3 bands, 756 irreducible k-points): 30 s on 4 vCPUs (AMD EPYC).", "Together these used 27 vCPU-minutes."]}}